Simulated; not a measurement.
{"formula": "Zr2CoRu", "space_group": "P4/mmm", "property": "Bader charges", "method": {"name": "r²SCAN, with Bader's analysis of the density", "program": "our DFT code", "known_error": "In our tests on over 100 crystals, our DFT code's and VASP's mean charges of an element differed by 0.01 e in the median, and by about 0.3 e at most, in perchlorates, where our DFT code's match a calculation with all the electrons."}, "notes": ["A Bader charge is not an oxidation state: in a salt it's usually smaller, and in an alloy it also counts how the atoms share the space.", "Our own script averages the atoms' charges, and gives any maximum of the density on a bond between two like atoms of a non-metal or metalloid to those atoms.", "Electrons between the atoms, as in an electride, count as an atom's unless the density has a maximum there.", "The remaining notes are on the crystal's structure and ground state.", "r²SCAN puts the magnetic metals Cr, Fe and Co too low in energy beside many of their compounds, so one that has been made can seem unstable, most of all where that element is among its competing phases.", "r²SCAN can give a metal moments that are too large, or that the real one lacks, and can choose the wrong order."], "values": {"mean_charges_e": {"Zr": 1.45, "Co": -1.11, "Ru": -1.79}, "mean_basin_volumes_Å3": {"Zr": 13.8, "Co": 17.8, "Ru": 22.6}}, "structure": {"cell": {"a": 4.586, "c": 3.232}, "sites": [["Zr", "2e", 0, 0.5, 0.5], ["Co", "1a", 0, 0, 0], ["Ru", "1c", 0.5, 0.5, 0]], "relaxed_in": "r²SCAN", "starting_structure": "a calculated one from the Alexandria database"}, "ground_state": {"method": "r²SCAN", "program": "our DFT code", "energy_above_hull_meV_per_atom": 17, "magnetic_order": "ferromagnetic"}, "run_times": {"this_property": ["Our DFT code, r²SCAN single point with Bader charges (4 atoms, 3,456 k-points, spin-polarised): 1.9 min on 4 vCPUs (Intel Xeon)."]}}